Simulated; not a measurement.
{"formula": "K2Sc2ZrTe6", "space_group": "C2/m", "property": "refractive index and optical absorption", "method": {"name": "r²SCAN+rVV10 by independent particles, moved to HSE06's gap, without excitons, local fields, phonons or spin–orbit coupling", "program": "dft", "known_error": "In our tests on 54 crystals with direct gaps over 1.2 eV, it missed the refractive index measured below the gap by 3% on average, while Abbe numbers were about a quarter too high, and absorption near the edge was often only half the measured."}, "notes": ["If p, d or f levels of Te form a band edge, spin–orbit coupling mixes them, which can brighten a weak or forbidden transition, though not one that parity forbids, and can shrink the spread between polarisations.", "The onsets share the error of HSE06's gap. In our tests on 150 semiconductors to which it gave 1 to 4 eV, HSE06 missed the measured gap by 0.3 eV on average, and was up to about 1 eV too narrow in ionic ones.", "The remaining notes are on the crystal's structure and ground state.", "Without spin–orbit coupling, a narrow gap in r²SCAN+rVV10 of a compound of Sb, Te, Hg or Tl can be too wide as well as too narrow.", "With spin–orbit coupling a gap in r²SCAN+rVV10 is usually too narrow, so it needn't be nearer the real one than the gap without."], "caution": "Some of these results are doubtful; see the notes after them.", "structure": {"cell": {"a": 7.228, "b": 12.514, "c": 8.622, "beta": 106.34}, "sites": [["K", "4g", 0, 0.1664, 0], ["Sc", "4h", 0, 0.3318, 0.5], ["Zr", "2c", 0, 0, 0.5], ["Te", "4i", 0.2677, 0, 0.2996], ["Te", "8j", 0.2357, 0.1642, 0.702]], "relaxed_in": "r²SCAN+rVV10", "starting_structure": "a calculated one from the Alexandria database"}, "values": {"refractive_index_at_long_wavelengths": 2.89, "electronic_permittivity": 8.36, "refractive_index_at_589_nm": 3.46, "refractive_index_at_589_nm_by_polarisation": {"perpendicular to the ab plane": 3.02, "along b": 3.68, "along a": 3.72}, "birefringence_at_long_wavelengths": 0.516, "birefringence_at_589_nm": 0.7, "abbe_number": null, "onset_of_direct_absorption_at_1_per_μm_eV": 1.55, "onset_above_band_gap_eV": 0.55, "onset_of_direct_absorption_at_10_per_μm_eV": 1.65, "direct_absorption_at_589_nm_per_μm": 17, "efficiency_of_an_ideal_solar_cell_0.5_μm_thick_by_direct_absorption_percent": 17.5}, "ground_state": {"method": "r²SCAN+rVV10", "program": "dft", "energy_above_hull_meV_per_atom": 10, "magnetic_order": "none"}, "notes_on_the_results": {"notes": ["Every transition is moved up by 0.41 eV, which makes the least direct gap 1.52 eV, as in HSE06. The band gap in HSE06 is 1.00 eV, and without phonons nothing is absorbed between the two.", "The transition across r²SCAN+rVV10's least direct gap, at Γ, is weak: its Kane energy 2|p|²/m is 0.53 eV, as a mean over polarisations. That is summed over the 2 transitions within about 0.03 eV of the lowest. The first transition at that point whose mean Kane energy is 1 eV or more lies 0.05 eV higher.", "Some polarisation reaches 1 per μm at 1.55 eV, and at 2.17 eV all of them do, a spread of 0.63 eV. The first polarisation lies along b and the last perpendicular to the ab plane, 90° apart.", "Up to 9 eV, the mean ε₂, smoothed by 0.1 eV, has peaks of 11 at 2.5 eV, 9.5 at 4.3 eV and 7.2 at 7.4 eV.", "Light of 589 nm lies above the direct gap, so the index there is the real part of a complex one, which we haven't tested and which can change fast with the wavelength. The mean index doesn't rise from 656 nm to 486, where it is 3.38 and 2.84, so it has no Abbe number.", "Sunlight (AM1.5G) offers 48.3 mA/cm² above the band gap of 1.00 eV, of which a film 500 nm thick on a mirror, with no reflection at its front, absorbs 27.4 by direct transitions. With only the radiative loss of a perfect absorber with that gap, a film's efficiency would be 17.5%. With so indirect a gap a real film also absorbs with a phonon's help, as silicon does, and could be far more efficient.", "Spin–orbit coupling, which is left out, narrows the least direct gap by 0.35 eV, and may move the onsets by as much. A solar cell's efficiency could be far from this one."]}, "run_times": {"this_property": ["HSE06 single point with band energies (11 atoms, 45 k-points, bands at 7 k-points): 48 s on 16 vCPUs (Intel Xeon).", "r²SCAN+rVV10 single point with independent-particle optics (11 atoms, 100 k-points, 154 bands, k·p interpolation between the k-points): 28 s on 16 vCPUs (AMD EPYC).", "r²SCAN+rVV10 single point with independent-particle optics (11 atoms, 100 k-points, 1 k-point for the optics, 34 empty bands): 12 s on 16 vCPUs (AMD EPYC).", "Together these used 23 vCPU-minutes."]}}